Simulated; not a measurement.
{"formula": "Cu2MgV2O8", "space_group": "P2_1/c", "property": "magnetic ordering temperature, exchange couplings and magnons", "method": {"name": "r²SCAN+U (U = 3 eV on Cu and 1 eV on V) fit to collinear orders' energies, with a classical Monte Carlo", "program": "The DFT code and UppASD 6.0.2", "known_error": "Our tests had too few crystals with such spins to give its error."}, "notes": ["These values belong to the calculated collinear order, which may well not be the real one, and another order would have others.", "The couplings are from the energies of collinear orders, with the relaxed crystal held. 23 runs were made, in cells of up to 104 atoms. The k-meshes have 8 to 18 points.", "Without a U, this fit gave KCuF₃ five times its measured temperature, so with spins on Cu its temperatures may be far too high.", "The Curie–Weiss temperature is much rougher than an ordering temperature, and can have the wrong sign where couplings compete.", "A coupling's neighbours are the number of such pairs that an atom of its first site has, on average.", "With the same couplings, quantum spins S would have mean-field and Curie–Weiss temperatures (S + 1)/S times as large as these classical ones.", "With a U the couplings and magnons may still be too strong. Classical spins order too low, which can hide that in the temperature.", "An element's sites are numbered as they come in the structure.", "The remaining notes are on the crystal's structure and ground state.", "In our tests on ten oxides and oxychlorides of divalent Cu, the gap in r²SCAN with a U missed measured ones by 0.4 eV on average, and was from 1.0 too narrow to 0.4 too wide.", "r²SCAN+U can choose the wrong magnetic order, or give one to a crystal that really has none."], "caution": "Some of these results are doubtful; see the notes after them.", "structure": {"cell": {"a": 6.445, "b": 8.261, "c": 11.584, "beta": 90.29}, "sites": [["Cu", "4e", 0.1239, 0.0567, 0.376], ["Cu", "4e", 0.2639, 0.6851, 0.3726], ["Mg", "4e", 0.3875, 0.162, 0.95], ["V", "4e", 0.1085, 0.5856, 0.6333], ["V", "4e", 0.3958, 0.0396, 0.653], ["O", "4e", 0.0096, 0.0992, 0.1414], ["O", "4e", 0.0787, 0.2155, 0.9152], ["O", "4e", 0.1631, 0.5116, 0.0941], ["O", "4e", 0.1863, 0.6311, 0.7742], ["O", "4e", 0.31, 0.575, 0.5304], ["O", "4e", 0.3749, 0.0383, 0.7975], ["O", "4e", 0.4179, 0.105, 0.3849], ["O", "4e", 0.4623, 0.2322, 0.6055]], "relaxed_in": "r²SCAN+U (U = 3 eV on Cu and 1 eV on V)", "starting_structure": "a measured one from the Crystallography Open Database"}, "values": {"neel_temperature_K": null, "mean_field_temperature_K": 15, "curie_weiss_temperature_K": -8.8, "model_keeps_the_order": true, "magnon_bandwidth_meV": 9.0, "fastest_magnon_speed_km_per_s": 3.7, "mean_spins_with_what_they_induce_μB": {"Cu1": 1.0, "Cu2": 1.0}, "chief_couplings": [{"pair": "Cu1–Cu2", "distance_Å": 3.2, "neighbours": 1, "spins": "opposed", "J_meV": -1.88}, {"pair": "Cu1–Cu2", "distance_Å": 3.95, "neighbours": 1, "spins": "parallel", "J_meV": 0.77}, {"pair": "Cu1–Cu2", "distance_Å": 5.27, "neighbours": 1, "spins": "opposed", "J_meV": -1.16}]}, "ground_state": {"method": "r²SCAN+U", "program": "dft", "energy_above_hull_meV_per_atom": 0, "magnetic_order": "antiferromagnetic"}, "notes_on_the_results": {"notes": ["They are fitted to E = −Σ J e·e over pairs of unit vectors, so a positive J favours parallel spins. There are 7 couplings, out to 5.3 Å, which take in those of longer bonds. Of the couplings, 4 are too small to tell from none, and taken as none. The fit misses the energies by 0.18 meV per spin, where those energies span 4.3 meV per spin. So large a misfit could hide weak couplings that matter, so the results are rough.", "All of one atom's couplings add up to: Cu1 +3.80, Cu2 +3.80 meV. In such a sum each counts as positive where it favours this order. In the model, parallel spins lie 3.0 meV per spin above this order, with the structure held.", "In the model this order is stable against every small turn, so no spiral, canting or other order lies lower.", "In a classical Monte Carlo (UppASD) it orders at 0.49 K, against 15 K in mean field. Its couplings of over a twentieth of the strongest join the spins only into chains. The Monte Carlo's figure then rests on what little holds the order together, and on the shape of the sample that was simulated, so it isn't given as a value. Whether and where the real crystal orders would also depend on quantum fluctuations and on the anisotropy, which is left out.", "The magnons are from linear spin-wave theory without anisotropy. The long waves' speed in the slowest direction couldn't be settled."]}, "run_times": {"this_property": ["r²SCAN+U single point, 23 runs (spin-polarised): from 32 s (52 atoms, 18 k-points) to 2.1 min (104 atoms, 12 k-points) on 16 vCPUs (AMD EPYC), summing to 29 min.", "UppASD, classical Heisenberg Monte Carlo temperature scan with the model's ground state and spin waves (8 spins and 12 couplings per cell, supercells of some thousands of spins): 26 s on 16 vCPUs (Intel Xeon).", "Together these used 7.7 vCPU-hours."]}}